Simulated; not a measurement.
{"title": "Dissociative adsorption, on bare Ge(100), with buckled dimers (p(2×2)): InMe₃ dissociates at its bond to Me", "sort": "dissociative adsorption", "process": "Steps of this sort occur in chemical vapour and atomic layer deposition. These molecules and this surface are one of many combinations that were calculated for comparison, and need not be a working process.", "equation": "InMe₃ → InMe₂* + Me*", "notation": "A star marks what is bound to the surface. Me is methyl.", "surface": "bare Ge(100), with buckled dimers (p(2×2))", "molecules": ["InMe₃, trimethylindium (TMIn)"], "series": [{"series": "on several surfaces: InMe₃ dissociates at its bond to Me", "what_changes": "the surface", "here": "bare Ge(100), with buckled dimers (p(2×2))"}, {"series": "on bare Ge(100), with buckled dimers (p(2×2)): MMe₃ dissociates at its bond to Me", "what_changes": "the central atom M", "here": "In"}, {"series": "on bare Ge(100), with buckled dimers (p(2×2)): InMe₃ loses one Me after another, the first as it arrives from the gas", "what_changes": "the number of ligands already lost", "here": 0}], "method": {"slab": "The slab was cut from the bulk crystal, with 7 atomic layers and an H-capped back. The lowest 2 layers and their H are held. The cell has r²SCAN+rVV10's own lattice constants. The p(2×2) buckling stands in for the real face's closely related c(4×2). For this record DFT relaxed all but the 32 held atoms of the slab's 72 (Ge₅₆H₁₆), in a periodic cell of 11.31 by 11.31 Å at 90° (1.28 nm²) that is 27.5 Å high.", "dft": "Plane-wave PAW DFT in our DFT code, with a cutoff of 510 eV (around which the plane waves fade out), a 2×2 mesh of k-points shifted from Γ by 0.5 and 0.5 of a step, Gaussian smearing of 0.01 eV and a dipole correction. Each gas is one molecule in a box, at the same cutoff. Structures were converged on r²SCAN+rVV10's own forces, to 0.03 eV/Å unless a doubt says otherwise, by our optimiser, in which a learned potential only chooses the next point. Each energy is then a single point with a search for lower electronic states, magnetic ones included. The values in HSE06-D3(BJ), rev-vdW-DF2 and RPBE are such single points on r²SCAN+rVV10's structures, and not those methods' own minima or saddles. RPBE has no dispersion term, so can put a state that dispersion binds, as it does a large adsorbed molecule, far too high.", "search": "Paths were searched with the potential PET-MAD (PET-MAD-S 1.6, learned from r²SCAN without spin), with D3(BJ) added. From 8 choices of reacting atoms it relaxed 160 poses with the bonds half made, tried to climb from 32 of them to saddles, and drove the bonds from 20 other starts, and found 9 paths, repeats included. The choices were of these sorts: with the molecule's In brought to a Ge atom bonded to three Ge, and its C to a Ge atom bonded to three Ge, across the bond between those; with the molecule's In brought to a Ge atom bonded to three Ge, and its C to a Ge atom bonded to three Ge. A second learned potential made 91 further searches for saddles and relaxed 200 poses of the adsorbed gas. One of the lowest paths was then tried in DFT. A lower path, or another reaction altogether, may exist. Any barrier between the gas and the path's start wasn't searched for in DFT.", "zero_point_terms": "They are harmonic, from the vibrations of 19 atoms at and around the reacting bonds, with all the others held. Each is for r²SCAN+rVV10's own states, and needn't suit a method whose value is between others."}, "known_errors": ["This sort of step missed our check against measurements. Against 2 measured activation energies of water's and methanol's sticking on Si(001), with zero-point terms added, r²SCAN+rVV10 was off by 0.45 eV on average (123% of their mean size), and too low in each. On the same structures the error was 0.27 eV (74%) in HSE06-D3(BJ), 0.33 eV (92%) in rev-vdW-DF2, 0.15 eV (40%) in RPBE. An apparent activation energy of sticking is only a rough measure of the saddle's energy from the gas. No precursor was checked.", "In 97 random steps of this kind, searched with one potential, a second search with twice the tries found a path more than 0.1 eV lower, or one with no barrier, in 16, where barriers averaged 0.9 eV. Three slower ones hadn't ended, and neither search can find a mechanism that wasn't among its routes.", "On our structures, mostly of non-metals, VASP's single points repeated 133 of r²SCAN+rVV10's barriers to 0.008 eV on average (1% of their mean size), and 159 reaction energies to 0.012 eV (1%). A finer k-mesh moved such values by under 0.01 eV on average (under 1%), and by 0.17 eV at most.", "Energies are electronic ones, extrapolated to no smearing, with no zero-point, thermal or entropy terms and no spin–orbit coupling. They hold for this slab and coverage, and the slab's size wasn't varied for this case."], "reacting_bonds": {"site_and_mechanism": "with the molecule's In brought to a Ge atom bonded to three Ge, and its C to a Ge atom bonded to three Ge, across the bond between those", "bonds_to_form": ["In73–Ge50", "C74–Ge53"], "bonds_to_break": ["In73–C74"], "bonds_free_to_break_or_stay": ["Ge50–Ge53"]}, "outcome": "No barrier was found along this path. DFT followed it downhill to the reacted state. It starts 0.34 eV below the reactants apart, with the gas's nearest atom 3.4 Å from one of the surface's.", "values": [{"quantity": "barrier from the path's start to its end", "definition": "No saddle was found, in r²SCAN+rVV10. The other methods didn't test that.", "eV": {"r²SCAN+rVV10": 0.0}}, {"quantity": "reaction energy", "definition": "The energy of the path's end less that of the reactants apart. It's negative where the step releases energy. The product is the minimum in which this path ends, and may not be the lowest.", "eV": {"r²SCAN+rVV10": -2.38, "HSE06-D3(BJ)": -2.52, "rev-vdW-DF2": -1.98, "RPBE": -1.25}, "agreement": "The slab's 3 methods with dispersion agree on the sign, and span 0.54 eV, or 23% of r²SCAN+rVV10's value. RPBE, without dispersion, has the same sign as r²SCAN+rVV10.", "zero_point_term_to_add_eV": {"r²SCAN+rVV10": 0.08}}, {"quantity": "reaction energy to the lowest product found", "definition": "The same equation's energy, to the lowest product of a separate search over sites and conformers, which a learned potential proposed and DFT relaxed. No path to that product was calculated. This case's series take this value. Its route or site, before it relaxed: with the molecule's In brought to a Ge atom bonded to three Ge, and its C to a Ge atom bonded to three Ge, across the bond between those. In it Ge49 is bonded to Ge42, Ge41, Ge52 and In73; Ge52 is bonded to C78, Ge45, Ge44 and Ge49; In73 is bonded to C82, C74, Ge49 and Ge50; C78 is bonded to H81, H79, H80 and Ge52.", "eV": {"r²SCAN+rVV10": -2.52, "HSE06-D3(BJ)": -2.54, "rev-vdW-DF2": -2.05, "RPBE": -1.25}, "agreement": "The slab's 3 methods with dispersion agree on the sign, and span 0.49 eV, or 19% of r²SCAN+rVV10's value. RPBE, without dispersion, has the same sign as r²SCAN+rVV10."}], "states": {"about": "All of these are r²SCAN+rVV10's, unless a key names another method. An atom's number is its place in the cell, and a bonded neighbour is any atom within about 1.3 times the sum of the covalent radii, which at a saddle can be a mere contact. Energies count from the surface before the step, with any arriving gas far away. Bader's charges are left out where their basins were doubtful, and on a slab with covalent bonds between like atoms, where their signs can mislead. Löwdin's are on another scale, and are too positive by the electrons that their orbitals miss, as their mean shows. A slab's gap and edges are those of the whole thin slab at its k-points, surface states and underside included, so they aren't the material's own. Those points omit Γ, so they can overstate even the slab's gap, and serve only to compare states. Where a molecule has no bound empty level, its LUMO is a state of its box. The dipole is the whole cell's, and is positive where its positive end is on top.", "in_order": [{"state": "the surface before the step", "is": "a minimum", "lengths_Å": {"Ge50–Ge53": 2.53}, "bonded_neighbours_Å": {"Ge50": "Ge47 2.53, Ge42 2.53, Ge53 2.53", "Ge53": "Ge46 2.44, Ge45 2.44, Ge50 2.53"}, "loewdin_charges_e": {"Ge50": -0.09, "Ge53": 0.2, "mean of all atoms": 0.03}, "gap_eV": {"r²SCAN+rVV10": 0.42, "HSE06-D3(BJ)": 0.76}, "band_edges_from_the_vacuum_eV": {"r²SCAN+rVV10": {"highest_filled": -5.0, "lowest_empty": -4.58}, "HSE06-D3(BJ)": {"highest_filled": -5.1, "lowest_empty": -4.34}}, "dipole_e_Å": -0.15}, {"state": "the arriving gas", "is": "a molecule of InC₃H₉", "lengths_Å": {"In73–C74": 2.17}, "bonded_neighbours_Å": {"In73": "C74 2.17, C78 2.17, C82 2.17", "C74": "H77 1.09, H76 1.09, H75 1.09, In73 2.17"}, "loewdin_charges_e": {"In73": 1.01, "C74": -0.81, "mean of all atoms": 0.03}, "homo_lumo_gap_eV": {"r²SCAN+rVV10": 4.75, "HSE06-D3(BJ)": 5.39}}, {"state": "the path's start", "is": "no minimum, but the point from which DFT's free relaxation began, as the potential's search placed it", "energy_eV": -0.34, "lengths_Å": {"In73–Ge50": 4.29, "C74–Ge53": 3.74, "In73–C74": 2.18, "Ge50–Ge53": 2.54}}, {"state": "the path's end", "is": "a minimum", "energy_eV": -2.38, "lengths_Å": {"In73–Ge50": 2.62, "C74–Ge53": 1.97, "In73–C74": 4.92, "Ge50–Ge53": 2.53}, "bonded_neighbours_Å": {"Ge50": "Ge47 2.47, Ge42 2.47, Ge53 2.53, In73 2.62", "Ge53": "C74 1.97, Ge46 2.46, Ge45 2.46, Ge50 2.53", "In73": "C78 2.16, C82 2.16, Ge50 2.62", "C74": "H77 1.09, H75 1.09, H76 1.09, Ge53 1.97"}, "loewdin_charges_e": {"Ge50": -0.13, "Ge53": 0.31, "In73": 0.79, "C74": -0.68, "mean of all atoms": 0.03}, "gap_eV": {"r²SCAN+rVV10": 0.52, "HSE06-D3(BJ)": 0.87}, "dipole_e_Å": 0.2}]}, "structures": {"about": "Positions in Å of the reacting groups and the atoms that hold them, with the vacuum along +z. The slab is periodic in its plane, so two bonded atoms may be printed a cell apart. The minima and saddles are r²SCAN+rVV10's.", "the path's start": "Ge42 7.23 7.10 14.08; Ge45 9.75 4.19 14.06; Ge46 12.76 7.21 14.06; Ge47 9.87 9.74 14.07; Ge50 8.95 8.03 15.70; Ge53 10.63 6.33 14.85; In73 10.55 6.57 19.40; C74 11.89 5.31 18.23; H75 12.50 4.77 18.95; H76 12.57 5.88 17.60; H77 11.36 4.58 17.63; C78 8.54 5.89 19.83; H79 8.30 4.96 19.32; H80 7.81 6.65 19.55; H81 8.45 5.74 20.91; C82 11.33 8.33 20.40; H83 11.33 8.15 21.47; H84 12.36 8.55 20.09; H85 10.71 9.21 20.21", "the path's end": "Ge42 7.19 7.03 13.98; Ge45 9.76 4.28 14.06; Ge46 12.69 7.21 14.06; Ge47 9.94 9.78 13.97; Ge50 9.05 7.93 15.35; Ge53 10.83 6.14 15.26; In73 7.86 9.16 17.34; C74 11.32 5.66 17.11; H75 11.70 6.54 17.63; H76 12.09 4.89 17.09; H77 10.45 5.28 17.64; C78 5.96 8.31 17.93; H79 5.96 7.24 17.75; H80 5.18 8.76 17.31; H81 5.74 8.52 18.97; C82 8.76 11.01 17.99; H83 8.57 11.19 19.05; H84 9.83 11.01 17.80; H85 8.32 11.83 17.42"}, "run_times": ["search for the step's paths with the learned potential PET-MAD and D3(BJ) (85 atoms): 1,868 s on 16 vCPUs (AMD EPYC).", "first guesses at the step's saddles with the learned potential PET-MAD and D3(BJ) (85 atoms): 193 s on 16 vCPUs (Intel Xeon).", "searches for saddles and their ends with a learned potential, and not DFT, 2 runs (85 atoms): 35 to 265 s each on one shared H100.", "relaxations with a learned potential, and not DFT, 2 runs (85 atoms): 36 to 40 s each on one shared H100.", "checks of the proposed structures with the learned potential PET-MAD and D3(BJ), 2 runs (85 atoms): 27 to 84 s each on 8 vCPUs (Intel Xeon).", "r²SCAN+rVV10 relaxation in our DFT code, with the learned potential PET-MAD choosing the steps, 6 runs (72 to 85 atoms): 51 to 634 s each on 16 vCPUs (AMD EPYC, Intel Xeon).", "r²SCAN+rVV10 single point in our DFT code, with a search for lower electronic states, 8 runs (72 to 85 atoms): 140 to 524 s each on 16 vCPUs (AMD EPYC, Intel Xeon, Intel Xeon 6975P-C).", "r²SCAN+rVV10 relaxation of a molecule in our DFT code, with the learned potential PET-MAD choosing the steps (13 atoms): 16 s on 8 vCPUs (AMD EPYC).", "r²SCAN+rVV10 single point of a molecule in our DFT code, with a search for lower electronic states (13 atoms): 22 s on 8 vCPUs (AMD EPYC).", "r²SCAN+rVV10 search for saddles and their ends in our DFT code, with the learned potential PET-MAD choosing the steps (85 atoms): 980 s on 16 vCPUs (Intel Xeon).", "search for the lowest product with the learned potential PET-MAD and D3(BJ) (85 atoms): 339 s on 16 vCPUs (Intel Xeon).", "rev-vdW-DF2 single point in our DFT code, with a search for lower electronic states, 3 runs (72 to 85 atoms): 82 to 195 s each on 16 vCPUs (AMD EPYC, Intel Xeon).", "RPBE single point in our DFT code, with a search for lower electronic states, 3 runs (72 to 85 atoms): 85 to 330 s each on 16 vCPUs (AMD EPYC, Intel Xeon, Intel Xeon 6975P-C).", "HSE06-D3(BJ) single point in our DFT code, with a search for lower electronic states, 2 runs (85 atoms): 22 to 26 s each on one H100.", "rev-vdW-DF2 single point of a molecule in our DFT code, with a search for lower electronic states (13 atoms): 30 s on 8 vCPUs (AMD EPYC).", "RPBE single point of a molecule in our DFT code, with a search for lower electronic states (13 atoms): 18 s on 8 vCPUs (AMD EPYC).", "HSE06-D3(BJ) single point of a molecule in our DFT code, with a search for lower electronic states (13 atoms): 39 s on 8 vCPUs (AMD EPYC).", "HSE06-D3(BJ) single point in our DFT code, with a search for lower electronic states (72 atoms): 24 s on one H200.", "r²SCAN+rVV10 force constants by finite differences in our DFT code, 2 runs (72 to 85 atoms): 338 to 2,678 s each on 16 vCPUs (AMD EPYC).", "r²SCAN+rVV10 force constants by finite differences in our DFT code (13 atoms): 418 s on 8 vCPUs (AMD EPYC)."]}